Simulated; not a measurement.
{"formula": "Ag9In4", "space_group": "P-43m", "property": "relaxed structure and formation energy", "method": {"name": "r²SCAN", "program": "dft", "known_error": "On alloys and other crystals with few anions or none in our tests, it missed measured formation enthalpies by 0.05 eV per atom and volumes by 1.5% on average. Its competing phases and elements may have used any of our builds. Put on one zero, their energies agreed within 0.13 meV per atom in nine of ten, but about one magnetic run in fifty ended in another state."}, "notes": ["A learned potential took the relaxation's first steps, and DFT finished it. No distortion of lower symmetry was looked for, except any that an order of spins or orbitals brings, so the crystal may be unstable against one.", "The hull is built from a list of measured and predicted phases of these elements, in the same method. Most of those were relaxed by a learned potential and then loosely by DFT, which in a few left the potential's cell as it was.", "In our tests the cohesive energies of 22 transition metals missed by 0.4 eV per atom on average, and a compound carries its elements' errors in proportion.", "The states at the Fermi level are averaged over about 0.1 eV.", "A label such as Ag1 counts that element's sites, in the structure's order.", "The formation energy is relative to fcc Ag and tetragonal In.", "Our list of phases has no other structure of this formula, so none was compared."], "values": {"formation_energy_eV_per_atom": -0.056, "energy_above_hull_meV_per_atom": 0, "cohesive_energy_eV_per_atom": 2.78, "band_gap_eV": 0.0, "states_at_fermi_level_per_eV_per_atom": 0.16, "unenhanced_sommerfeld_coefficient_mJ_per_K2_per_mol_of_atoms": 0.37, "density_g_per_cm3": 9.71, "volume_Å3_per_atom": 18.81, "magnetic_order": "none", "dimensions_of_bonding": 3, "is_polar": false, "nearest_neighbours_Å": {"Ag–Ag": 2.81, "Ag–In": 2.81}, "neighbours": {"Ag1": "9 Ag (3 at 2.90, 3 at 2.94 and 3 at 2.95 Å) and 3 In at 2.96 Å [icosahedron]", "Ag2": "6 Ag (3 at 2.86 and 3 at 3.03 Å) and 6 In (3 at 2.94 and 3 at 2.98 Å) [distorted icosahedron]", "Ag3": "4 In (3 at 2.81 and 1 at 3.51 Å) and 9 Ag (3 at 2.93, 3 at 2.94 and 3 at 3.04 Å)", "Ag4": "9 Ag at 2.81 to 3.10 Å and 4 In at 3.13 Å", "Ag5": "7 Ag (1 at 2.84, 2 at 3.03 and 4 at 3.19 Å) and 6 In (2 at 2.88, 2 at 2.89 and 2 at 3.20 Å)", "Ag6": "6 Ag at 2.81 to 3.19 Å and 5 In (1 at 2.89, 2 at 2.92 and 2 at 2.96 Å)", "In1": "10 Ag (6 at 2.89, 3 at 2.98 and 1 at 3.51 Å) and 3 In at 3.40 Å", "In2": "11 Ag at 2.81 to 3.20 Å"}, "lowest_mixture_of_other_formulas": [{"formula": "Ag3In", "space_group": "Pmmn", "share_of_atoms": 0.862, "formation_energy_eV_per_atom": -0.054, "structure_is_by_analogy": true}, {"formula": "AgIn2", "space_group": "Fm-3m", "share_of_atoms": 0.139, "formation_energy_eV_per_atom": -0.066, "structure_is_by_analogy": true}], "energy_above_that_mixture_meV_per_atom": 0}, "measured": ["Measured at an unlisted temperature: a = 9.922 Å (Brandon et al., Acta Crystallographica B, 1977; COD 2105384). The relaxed volume is 0.1% larger. In the measured cell, the relaxed fractional coordinates put every atom within 0.16 Å of its measured place.", "Measured: density 9.9 g/cm³ (Al4Cu9 type).", "Measured: volume 18.78 Å³/atom (diffraction)."], "structure": {"cell": {"a": 9.927}, "sites": [["Ag", "4e", 0.1049, 0.1049, 0.1049], ["Ag", "4e", 0.3292, 0.3292, 0.3292], ["Ag", "4e", 0.8256, 0.8256, 0.8256], ["Ag", "6f", 0.3563, 0, 0], ["Ag", "6g", 0.1431, 0.5, 0.5], ["Ag", "12i", 0.1831, 0.1831, 0.5302], ["In", "4e", 0.6213, 0.6213, 0.6213], ["In", "12i", 0.31, 0.31, 0.0344]], "relaxed_in": "r²SCAN", "before_relaxation": {"source": "a measured one from the Crystallography Open Database", "space_group": "P-43m", "cell": {"a": 9.922}, "sites": [["Ag", "4e", 0.105, 0.105, 0.105], ["Ag", "4e", 0.338, 0.338, 0.338], ["Ag", "4e", 0.818, 0.818, 0.818], ["Ag", "6f", 0.354, 0, 0], ["Ag", "6g", 0.145, 0.5, 0.5], ["Ag", "12i", 0.18, 0.18, 0.534], ["In", "4e", 0.622, 0.622, 0.622], ["In", "12i", 0.308, 0.308, 0.03]]}}, "notes_on_the_results": {"notes": ["The AgIn₂ in the mixture lies 19 meV per atom below a measured form, which is in space group I4/mcm (COD 1509415).", "The relaxed crystal is itself among the listed phases, one from the Materials Project, and the Materials Project or the COD lists a sample in its space group.", "No lower state came from starting with parallel spins."]}, "run_times": {"relaxation_and_ground_state": ["The learned potential PET-MAD, first guess at the structure, which DFT may not use (52 atoms): 12 s on 4 vCPUs (Intel Xeon).", "r²SCAN single point, 5 runs (52 atoms): from 17 s (32 k-points, light settings) to 38 s (5×5×5 k-mesh) on 16 vCPUs (AMD EPYC), summing to 2.2 min.", "r²SCAN relaxation (52 atoms, 54 k-points, 5 steps): 46 s on 16 vCPUs (AMD EPYC).", "r²SCAN single point with band energies (52 atoms, 54 k-points, bands at 19 k-points): 50 s on 16 vCPUs (AMD EPYC).", "Together these used 61 vCPU-minutes."]}}